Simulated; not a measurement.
{"material": "amorphous Sc₂O₃", "defect": "O vacancy", "method": "These results are calculated by density functional theory, in the hybrid HSE06 unless a key names another functional. The film is modelled by 6 periodic cells, with no surface, which were chosen from 11 for a low energy and a wide gap. First the learned potential PET-MAD-S 1.6 quenched them from the melt at about 300 K/ps, with springs to keep hot anions from pairing. r²SCAN then aged each by keeping whichever of over 100 local disturbances lowered it, and r²SCAN+rVV10 relaxed it to zero stress. Plain r²SCAN then relaxed its atoms once more. Each site is a random O atom of a cell. The film only relaxes about the defect, and isn't melted or annealed with it. The search can move the defect by a bond or more, and to another place at each charge. Our plane-wave PAW DFT code relaxed each charge at fixed volume and spin, first in r²SCAN (500 eV) from distorted starts and from the neighbouring charges' structures, and then in HSE06 (450 eV) from the best of those, at Γ. Spin–orbit coupling and zero-point motion are left out. Charged cells have Kumagai and Oba's correction, and vertical levels that of Gake et al., both in our own code, with the film's dielectric constants from perturbation theory in r²SCAN, at Γ in one to three of its cells.", "known_error": "In our tests, mostly on vacancies, H and main-group guests in oxides and nitrides, a site's thermodynamic level in HSE06 moved by 0.05 eV in VASP at the same structures (root mean square), by 0.2 in a cell four times as large, and by 0.2 with 60% more starts, which moved a mean of six sites by 0.1. Most hardly moved, and a few by 1 eV or more. Those starts moved HSE06's vertical levels by 0.4 eV, and formation energies in both HSE06 and r²SCAN by 0.2, apart from two sites in Si₃N₄. Where we compared them, HSE06's gaps of such cells lay from about 1.5 eV under measured ones (SiO₂ and AlN) to about 1 over (Nb₂O₅), so whether a level near an edge is in a real film's gap isn't settled.", "check_against_measurements": "In HSE06, eleven vertical levels in amorphous oxides were 0.9 eV from measured absorption, photoemission and detrapping energies (root mean square), which misses our bar of 0.6, though an absorption also has the attraction that these leave out. The error in a change was 1.2 eV, against 2.1 for predicting none. HSE06's thermodynamic levels in two silicate glasses failed against redox potentials in melts: under 80% of pairs were in order, and changes were worse than predicting none. A melt compensates each charge and these cells don't, and the errors follow the defect's charge, by about 1 eV for each unit.", "definitions": "A level is the Fermi level at which two relaxed charges are equal in energy, whatever barrier lies between them. A vertical level keeps the atoms of its first charge, and has no attraction between electron and hole. Each method's edges are its own highest filled and lowest empty levels of the same cell with nothing added. They can be tail states, and they and the film's own traps can lie on the miscoordinated atoms that a fast quench leaves. U is the level at which a charge gains an electron less that at which it loses one. It is given only at sites where every carrier is on or beside the defect, so its mean needn't be the difference of the mean levels. A carrier counts as spread if under about half of it lies in a sphere of 15 atoms' volume. So small a cell can't hold a shallow, hydrogen-like state. A state with no unpaired electron is spin-restricted. Each method has its own state of each charge, which is the lowest that it found, except that one with a spread carrier has to be 0.7 eV lower to count, and one with a carrier trapped elsewhere 0.5 eV. Charges that weren't tried can be lower, as the film itself can trap further carriers. A bond is any contact within 0.45 Å of the covalent radii's sum that no third atom bridges at over 80°. Formation energies have the Fermi level at the method's own valence edge, and exchange atoms with O₂ molecules. They leave out what the glass itself gained, where undoing the defect shows a gain. That as first relaxed is of the vacancy where it was made, with no search. An atom's spin or share is that in its Voronoi cell.", "charges_tried": ["+2", "+1", "0", "−1", "−2"], "site": "5 of 6", "place_angstrom": [5.7, 11.73, 9.17], "bonds_of_the_O_that_was_there_in_r2scan": "Sc at 2.07, Sc at 2.09, Sc at 2.30, Sc at 2.41, Sc at 2.74 Å", "the_host_cells_atoms_by_number_of_bonds_in_r2scan": {"O": {"3": 8, "4": 53, "5": 2}, "Sc": {"5": 11, "6": 26, "7": 5}}, "structure_before_relaxing_made_from_the_r2scan_host": {"lattice_angstrom": [[10.518, -0.123, 0.108], [-0.118, 10.982, 0.083], [0.105, 0.084, 10.846]], "positions_angstrom": {"O1": [6.5, -0.03, 3.46], "O2": [6.84, 2.67, 5.05], "O3": [3.23, 4.29, 2.77], "O4": [3.95, -0.95, 3.33], "O5": [5.04, 7.86, 0.3], "O6": [5.99, 0.11, 6.39], "O7": [1.18, 1.28, 5.27], "O8": [9.23, 2.09, 10.16], "O9": [8.89, 8.97, 6.63], "O10": [5.4, 5.91, -1.46], "O11": [10.9, 10.58, 10.19], "O12": [6.25, -0.32, 0.74], "O13": [9.0, -0.37, 1.39], "O14": [6.27, 8.39, 5.98], "O15": [8.16, 3.49, 7.5], "O16": [5.26, 9.25, 8.31], "O17": [3.16, 1.71, 8.37], "O18": [5.86, 2.42, 2.44], "O19": [6.55, 3.13, 10.33], "O20": [8.63, 0.66, 7.03], "O21": [10.67, 5.75, 2.15], "O22": [0.53, 10.8, 7.45], "O23": [5.48, 3.18, 7.77], "O24": [0.5, 2.74, 8.07], "O25": [7.52, 6.22, 3.82], "O26": [0.6, 2.98, 2.21], "O27": [2.74, 4.35, 7.74], "O28": [1.46, 2.12, 10.8], "O29": [7.48, 7.95, 8.78], "O30": [11.72, 0.1, 1.99], "O31": [9.42, 0.78, 4.06], "O32": [5.35, 4.83, 4.64], "O33": [3.49, 9.95, 0.95], "O34": [5.79, 8.33, 3.07], "O35": [3.35, 1.62, 3.09], "O36": [3.02, 10.1, 9.26], "O37": [5.55, 5.5, 1.45], "O38": [8.7, 8.67, 3.5], "O39": [9.23, 3.96, 4.58], "O40": [8.34, 5.58, 9.3], "O41": [8.46, 2.61, 1.83], "O42": [0.13, 5.57, 7.64], "O43": [3.38, 10.1, 5.92], "O44": [1.27, 3.91, 5.24], "O45": [11.55, 6.57, 4.77], "O46": [8.19, 5.34, 1.13], "O47": [3.52, 7.18, 3.81], "O48": [-0.1, 8.02, 9.47], "O49": [8.73, 6.26, 6.18], "O50": [6.28, 5.56, 6.9], "O51": [2.6, 6.85, 1.38], "O52": [7.87, 8.06, 0.92], "O53": [2.52, 6.78, 9.68], "O54": [8.25, 10.55, 9.48], "O55": [1.39, 8.05, 7.1], "O56": [3.48, 4.03, 10.62], "O57": [3.83, 2.79, 5.69], "O58": [3.76, 6.68, 6.73], "O59": [0.93, 9.63, 4.45], "O60": [-0.04, 8.36, 1.3], "O61": [3.76, 12.43, 0.53], "O62": [0.44, 4.79, 10.35], "Sc63": [4.93, 9.73, 10.27], "Sc64": [2.27, 8.16, 5.33], "Sc65": [4.77, 0.51, 2.03], "Sc66": [1.0, 6.9, 11.03], "Sc67": [4.08, 6.03, 10.86], "Sc68": [-0.15, 9.83, 2.69], "Sc69": [2.46, 0.13, 4.19], "Sc70": [1.27, 9.39, 8.56], "Sc71": [10.0, 0.84, 8.66], "Sc72": [1.88, 3.52, 9.44], "Sc73": [7.03, 6.83, 10.56], "Sc74": [2.06, 2.59, 6.62], "Sc75": [2.07, 5.88, 3.12], "Sc76": [4.53, 3.13, 3.89], "Sc77": [4.14, 10.96, 7.67], "Sc78": [3.9, 8.4, 2.1], "Sc79": [8.91, 6.89, 2.31], "Sc80": [9.2, 7.08, 8.05], "Sc81": [5.51, 6.31, 3.33], "Sc82": [9.27, 9.21, -0.13], "Sc83": [2.1, 6.3, 7.84], "Sc84": [7.44, 4.71, 5.33], "Sc85": [7.19, 9.55, 2.24], "Sc86": [7.39, 1.07, 10.39], "Sc87": [6.74, 4.52, 8.58], "Sc88": [9.63, 4.0, 8.81], "Sc89": [10.09, -0.31, 5.8], "Sc90": [7.99, 7.82, 5.19], "Sc91": [4.67, 2.43, 9.55], "Sc92": [5.48, 7.33, 7.62], "Sc93": [4.44, 4.57, 6.56], "Sc94": [2.24, 11.23, 10.89], "Sc95": [7.3, 9.84, 7.71], "Sc96": [10.63, 2.53, 4.25], "Sc97": [6.94, 1.9, 6.86], "Sc98": [2.62, 2.8, 1.51], "Sc99": [7.62, 1.66, 3.51], "Sc100": [6.74, 3.82, 1.28], "Sc101": [9.84, 4.16, 1.33], "Sc102": [5.27, 9.84, 4.9], "Sc103": [-0.06, 5.33, 5.59], "Sc104": [-0.33, 1.41, 0.99]}}, "gap_in_hse06_ev": 5.32, "gap_in_r2scan_ev": 4.04, "levels": [{"charges": "+2/+1", "above_valence_edge_in_hse06_ev": 4.67, "below_conduction_edge_in_hse06_ev": 0.65, "above_valence_edge_in_r2scan_ev": 3.91}, {"charges": "+1/0", "above_valence_edge_in_hse06_ev": 3.97, "below_conduction_edge_in_hse06_ev": 1.36, "above_valence_edge_in_r2scan_ev": 3.29}, {"charges": "0/−1", "above_valence_edge_in_hse06_ev": 4.89, "below_conduction_edge_in_hse06_ev": 0.43, "above_valence_edge_in_r2scan_ev": 3.98}, {"charges": "−1/−2", "above_valence_edge_in_hse06_ev": 5.11, "below_conduction_edge_in_hse06_ev": 0.21, "above_valence_edge_in_r2scan_ev": 4.19}, {"charges": "+2/0", "above_valence_edge_in_hse06_ev": 4.32, "below_conduction_edge_in_hse06_ev": 1.0, "above_valence_edge_in_r2scan_ev": 3.6}], "vertical_levels": [{"from_charge": "+1", "to_charge": "+2", "above_valence_edge_in_hse06_ev": 2.65, "below_conduction_edge_in_hse06_ev": 2.67}, {"from_charge": "+1", "to_charge": "0", "above_valence_edge_in_hse06_ev": 5.07, "below_conduction_edge_in_hse06_ev": 0.25}, {"from_charge": "0", "to_charge": "+1", "above_valence_edge_in_hse06_ev": 2.87, "below_conduction_edge_in_hse06_ev": 2.46}, {"from_charge": "−1", "to_charge": "0", "above_valence_edge_in_hse06_ev": 4.17, "below_conduction_edge_in_hse06_ev": 1.15}, {"from_charge": "−2", "to_charge": "−1", "above_valence_edge_in_hse06_ev": 4.49, "below_conduction_edge_in_hse06_ev": 0.83}], "u_by_charge_in_hse06_ev": {"+1": -0.71, "0": 0.93, "−1": 0.22}, "neutral_formation_energy_as_first_relaxed_in_hse06_ev": 6.15, "neutral_formation_energy_as_first_relaxed_in_r2scan_ev": 6.4, "states_in_hse06": [{"charge": "+2", "unpaired_electrons": 0, "lowest_of_the_charges_tried_at_fermi_levels": "below 4.32 eV", "formation_energy_in_hse06_ev": -2.54, "formation_energy_in_r2scan_ev": -0.83, "correction_included_in_hse06_ev": 0.15, "O_atoms_that_moved_over_1.2_angstrom_and_may_have_moved_the_defect": 2, "unpaired_electrons_tried_in_either_method": [0], "starts": {"HSE06": 1, "r²SCAN": 8}, "largest_force_ev_per_angstrom": 0.05, "relaxed_positions_of_atoms_that_moved_over_0.15_angstrom": {"O9": [8.8, 8.91, 6.77], "O11": [11.14, 10.53, 10.23], "O16": [5.86, 11.74, 9.13], "O17": [3.17, 1.7, 8.66], "O29": [6.21, 8.72, 8.77], "O30": [11.64, 0.16, 2.38], "O31": [9.32, 0.79, 4.2], "O33": [3.53, 10.02, 0.77], "O36": [3.36, 10.02, 8.94], "O40": [8.31, 5.95, 9.15], "O54": [8.4, 10.49, 9.52], "O55": [1.23, 7.95, 7.1], "O57": [3.82, 2.64, 5.8], "O61": [3.9, 12.54, 0.54], "Sc63": [5.12, 9.68, 10.21], "Sc69": [2.33, 0.17, 4.01], "Sc70": [1.41, 9.32, 8.56], "Sc73": [6.9, 6.76, 10.82], "Sc74": [1.94, 2.7, 6.52], "Sc77": [4.04, 11.27, 7.46], "Sc80": [9.51, 7.11, 7.9], "Sc82": [9.42, 9.22, -0.04], "Sc87": [6.81, 4.66, 8.58], "Sc91": [4.85, 2.53, 9.64], "Sc94": [2.55, 11.39, 10.47], "Sc95": [7.34, 10.02, 7.71], "Sc104": [-0.18, 1.34, 1.07]}}, {"charge": "+1", "unpaired_electrons": 1, "carriers": "on or beside the defect", "formation_energy_in_hse06_ev": 2.13, "formation_energy_in_r2scan_ev": 3.08, "correction_included_in_hse06_ev": 0.04, "O_atoms_that_moved_over_1.2_angstrom_and_may_have_moved_the_defect": 1, "atoms_with_most_spin": [{"atom": "Sc63", "spin": 0.22, "from_where_the_vacancy_was_made_angstrom": 2.4, "bonds": "O at 1.98, O at 2.01, O at 2.16, O at 2.17, O at 2.25 Å"}, {"atom": "Sc77", "spin": 0.16, "from_where_the_vacancy_was_made_angstrom": 2.4, "bonds": "O at 2.06, O at 2.07, O at 2.08, O at 2.21, O at 2.34 Å"}, {"atom": "Sc92", "spin": 0.16, "from_where_the_vacancy_was_made_angstrom": 4.8, "bonds": "O at 2.00, O at 2.01, O at 2.09, O at 2.20, O at 2.21 Å"}, {"atom": "Sc95", "spin": 0.14, "from_where_the_vacancy_was_made_angstrom": 2.9, "bonds": "O at 2.06, O at 2.15, O at 2.16, O at 2.17, O at 2.21, O at 2.50 Å"}], "unpaired_electrons_tried_in_either_method": [1], "starts": {"HSE06": 1, "r²SCAN": 20}, "largest_force_ev_per_angstrom": 0.013, "relaxed_positions_of_atoms_that_moved_over_0.15_angstrom": {"O8": [9.3, 1.99, 10.25], "O11": [11.04, 10.53, 10.21], "O16": [5.71, 11.61, 9.21], "O17": [3.12, 1.64, 8.67], "O29": [7.31, 7.97, 8.71], "O30": [11.68, 0.13, 2.29], "O31": [9.32, 0.86, 4.18], "O36": [3.2, 9.99, 9.07], "O58": [3.84, 6.54, 6.81], "Sc69": [2.32, 0.19, 3.98], "Sc77": [4.1, 11.09, 7.59], "Sc92": [5.56, 7.2, 7.6], "Sc94": [2.43, 11.35, 10.55]}}, {"charge": "0", "unpaired_electrons": 0, "carriers": "on or beside the defect", "lowest_of_the_charges_tried_at_fermi_levels": "above 4.32 eV and below 4.89 eV", "formation_energy_in_hse06_ev": 6.1, "formation_energy_in_r2scan_ev": 6.37, "shortest_new_or_shortened_unbridged_contacts_between_the_films_cations": ["Sc86–Sc97 at 3.75 Å"], "other_minima": [{"uncorrected_energy_over_this_in_hse06_ev": 0.05, "unpaired_electrons": 0}, {"uncorrected_energy_over_this_in_hse06_ev": 0.87, "unpaired_electrons": 2}], "unpaired_electrons_tried_in_either_method": [0, 2], "starts": {"HSE06": 3, "r²SCAN": 28}, "largest_force_ev_per_angstrom": 0.027, "relaxed_positions_of_atoms_that_moved_over_0.15_angstrom": {"O17": [3.16, 1.62, 8.63], "O30": [11.66, 0.14, 2.3], "O31": [9.32, 0.86, 4.2], "O36": [3.07, 9.98, 9.13], "Sc69": [2.31, 0.18, 3.96], "Sc86": [7.53, 1.13, 10.51], "Sc94": [2.45, 11.38, 10.51]}}, {"charge": "−1", "unpaired_electrons": 1, "carriers": "on or beside the defect", "lowest_of_the_charges_tried_at_fermi_levels": "above 4.89 eV and below 5.11 eV", "formation_energy_in_hse06_ev": 10.99, "formation_energy_in_r2scan_ev": 10.35, "correction_included_in_hse06_ev": 0.13, "shortest_new_or_shortened_unbridged_contacts_between_the_films_cations": ["Sc86–Sc97 at 3.67 Å"], "atoms_with_most_spin": [{"atom": "Sc86", "spin": 0.22, "from_where_the_vacancy_was_made_angstrom": 2.3, "bonds": "O at 2.06, O at 2.10, O at 2.10, O at 2.20, Sc at 3.67 Å"}, {"atom": "Sc91", "spin": 0.15, "from_where_the_vacancy_was_made_angstrom": 2.0, "bonds": "O at 2.05, O at 2.05, O at 2.08, O at 2.11, O at 2.47 Å"}, {"atom": "Sc63", "spin": 0.1, "from_where_the_vacancy_was_made_angstrom": 2.4, "bonds": "O at 1.99, O at 2.03, O at 2.03, O at 2.16, O at 2.26 Å"}], "unpaired_electrons_tried_in_either_method": [1], "starts": {"HSE06": 1, "r²SCAN": 16}, "largest_force_ev_per_angstrom": 0.022, "relaxed_positions_of_atoms_that_moved_over_0.15_angstrom": {"O17": [3.09, 1.68, 8.59], "O30": [11.66, 0.13, 2.33], "O31": [9.33, 0.86, 4.2], "O33": [3.48, 10.03, 0.82], "O36": [3.05, 9.94, 9.08], "O61": [3.83, 12.57, 0.57], "Sc69": [2.33, 0.16, 3.97], "Sc86": [7.55, 1.16, 10.47], "Sc94": [2.5, 11.4, 10.46], "Sc104": [-0.18, 1.33, 1.06]}}, {"charge": "−2", "unpaired_electrons": 0, "carriers": "on or beside the defect", "lowest_of_the_charges_tried_at_fermi_levels": "above 5.11 eV", "formation_energy_in_hse06_ev": 16.1, "formation_energy_in_r2scan_ev": 14.55, "correction_included_in_hse06_ev": 0.4, "shortest_new_or_shortened_unbridged_contacts_between_the_films_cations": ["Sc63–Sc91 at 3.48 Å", "Sc86–Sc97 at 3.71 Å"], "unpaired_electrons_tried_in_either_method": [0], "starts": {"HSE06": 1, "r²SCAN": 17}, "largest_force_ev_per_angstrom": 0.035, "relaxed_positions_of_atoms_that_moved_over_0.15_angstrom": {"O8": [9.4, 2.14, 10.24], "O14": [6.17, 8.28, 5.85], "O17": [3.06, 1.7, 8.52], "O30": [11.67, 0.1, 2.37], "O31": [9.32, 0.87, 4.22], "O33": [3.51, 10.06, 0.82], "O36": [3.02, 9.85, 9.04], "O43": [3.41, 9.97, 5.84], "O54": [8.37, 10.55, 9.58], "O56": [3.35, 4.18, 10.75], "O61": [3.86, 12.63, 0.57], "Sc68": [-0.16, 9.69, 2.74], "Sc69": [2.36, 0.14, 3.99], "Sc86": [7.61, 1.19, 10.52], "Sc91": [4.9, 2.18, 9.5], "Sc94": [2.6, 11.4, 10.39], "Sc95": [7.36, 9.94, 7.81], "Sc104": [-0.1, 1.27, 1.04]}}]}